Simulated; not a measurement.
{"formula": "Ba2NpO2N2", "space_group": "I4/mmm", "property": "altermagnetism and spin splitting", "method": {"name": "r²SCAN", "program": "dft", "known_error": "Its classing of a given order agreed with a second analysis for all 137 antiferromagnets in our tests, so it is as sure as the calculated order and structure."}, "notes": ["In the calculated order, spins are opposed in all of the Np–Np pairs at 4.24 Å and in none at 6.00 Å. The real crystal's pattern can be another.", "The values leave out spin–orbit coupling.", "The remaining notes are on the crystal's structure and ground state.", "A partly filled 5f shell has several states in r²SCAN, and a calculation can end in one that is up to 0.1 eV per atom above the lowest, with another gap and another ranking of the magnetic orders.", "The moments on neptunium are the spins alone, without the orbital moment, which opposes the spin and is usually as large or larger. The real moments on neptunium, and their order, may be quite different, or they may vanish.", "r²SCAN puts the filled 5f levels of neptunium too high and the empty ones too low, so the real gap may be much wider than r²SCAN's.", "With spin–orbit coupling a gap in r²SCAN is usually too narrow, so it needn't be nearer the real one than the gap without.", "r²SCAN can choose the wrong magnetic order, or give one to a crystal that really has none."], "structure": {"cell": {"a": 4.241, "c": 13.815}, "sites": [["Ba", "4e", 0, 0, 0.352], ["Np", "2a", 0, 0, 0], ["O", "4e", 0, 0, 0.1575], ["N", "4c", 0, 0.5, 0]], "relaxed_in": "r²SCAN", "starting_structure": "a guess, made by putting other elements into another crystal's structure, and relaxing or resizing it with learned potentials"}, "values": {"is_altermagnet": false, "largest_spin_moment_within_a_sphere_μB": 1.21}, "ground_state": {"method": "r²SCAN", "program": "dft", "energy_above_hull_meV_per_atom": 0, "magnetic_order": "antiferromagnetic"}, "notes_on_the_results": {"notes": ["It isn't an altermagnet, since a translation takes one spin's atoms to the other's, which makes the two spins' bands the same at every k-point. None of the orders that were searched is one."]}}